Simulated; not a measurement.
{"formula": "Sc2ZrAl2", "space_group": "Cmcm", "property": "magnetic moments under pressure", "method": {"name": "r²SCAN, from cells of slightly less and more volume with the shape and atoms relaxed, at 0 K", "program": "dft", "known_error": "In our tests of r²SCAN on three strongly magnetic metals, the net moment's fall with pressure was within 12% of the measured one in two of them, but three times too small in YFe₂, and in 29 crystals whose d ln m/d ln V was 1 or more, another meta-GGA found no magnetic order in half, and typically differed by a factor of two in the rest."}, "caution": "The crystal's structure or ground state is in some doubt; see the notes after the results.", "values": {"log_moment_slope_with_log_volume": 2.26, "hydrostatic_bulk_modulus_GPa": 85.0}, "structure": {"cell": {"a": 4.048, "b": 22.882, "c": 4.365}, "sites": [["Sc", "4c", 0, 0.0477, 0.25], ["Sc", "4c", 0, 0.2445, 0.25], ["Zr", "4c", 0, 0.8571, 0.25], ["Al", "4c", 0, 0.4525, 0.25], ["Al", "4c", 0, 0.6484, 0.25]], "relaxed_in": "r²SCAN", "starting_structure": "a calculated one from the Alexandria database"}, "ground_state": {"method": "r²SCAN", "program": "dft", "energy_above_hull_meV_per_atom": 51, "magnetic_order": "antiferromagnetic"}, "notes_on_the_results": {"notes": ["With 2% less and more volume (steps of 0.02 in ln V), and the shape and atoms relaxed, in the same magnetic order, the pressure changes by +1.76 and −1.64 GPa, which is a bulk modulus of 85.0 GPa. Each 1% of volume changes a by 0.35%, b by 0.31% and c by 0.34%.", "The integral of the spin density's size, which is 0.17 μB per atom, changes by −4.51% when squeezed and by +4.52% when stretched, so d ln m/d ln V is 2.26.", "The remaining notes are on the crystal's structure and ground state.", "Only some starts reach its moments, and DFT often gives such a metal moments that the real one lacks, so this one's may not be real.", "In its magnetic order, a distortion shifts atoms by up to 0.01 Å, which is averaged out in the structure that is given."]}, "run_times": {"this_property": ["r²SCAN relaxation in a fixed cell, 7 runs (20 atoms, 240 k-points, spin-polarised): from 41 s (2 steps) to 2.5 min (4 steps) on 16 vCPUs, summing to 9.0 min."]}}